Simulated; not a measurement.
{"step": "Si–H → H in one of that atom's back bonds", "site": "a dangling bond on Si, backed by three Si", "place": "0.5 Å into the Si from interface 2, the lower (001) face of Si under HfSiO₄", "stack": "HfSiO₄ on Si(001)", "series": ["H that leaves one passivated site, to end in a back bond (at H126, a dangling bond on Si, backed by three Si) in a stack of HfSiO₄ on Si(001), by the charge", "the step X–H → H in one of that atom's back bonds (X is the site's own atom), at the dangling bonds in a stack of HfSiO₄ on Si(001)"], "model": "The clean cell has 234 atoms and is 10.9 × 10.9 Å in the plane. It repeats 17 Å of Si and 16 Å of amorphous HfSiO₄, with no vacuum. The cell is a periodic stack of 17 Å of Si(001), at its own r²SCAN lattice in the plane, and 16 Å of amorphous HfSiO₄, of about 5.5 g/cm³. The channel's two faces have 24 Si–O and 4 Si–H bonds, and 2 Si–Si between their own atoms. The film has just enough oxygen to close every shell. The learned potentials NEP89 and PET-MAD melted the film and cooled it over about 160 ps, with restraints that kept the faces' chosen bonds, the layers and a small dipole, and kept it from crystallising. It was chosen from several such quenches for a clean gap and a weak field in the channel, in r²SCAN. r²SCAN made and undid 24 defects in it, to let it settle, and relaxed its atoms and its period. A real interface has many local structures, and this is only one model.", "method": "Plane-wave PAW DFT in our DFT code, with waves that fade out about a cutoff of 510 eV and end at 561, the one k-point (¼, ¼, ¼) and 0.01 eV of Gaussian smearing. A model of springs sketched routes for this step, with its possible partners and the sides from which they meet. PET-MAD and another learned potential followed those, and proposed 4 routes. The meta-GGA r²SCAN took a single point at each one's top, and relaxed the ends of each, with all atoms free in a fixed lattice. It ran a climbing-image nudged elastic band of five inner images on 1 of them. The screened hybrid HSE06 then relaxed that route's ends and band again. The values in the double range-separated hybrid HISS are single points on HSE06's structures. The values in the GGA RPBE are single points on r²SCAN's structures. The periodic images of each stage's fitted dipole are removed by this study's own model of layered dielectrics. Every functional's start, top and end were solved with a search for lower electronic states. This is one step at one site of one model, and another mechanism can be lower. The energies have no vibrations, tunnelling or temperature.", "known_errors": "Against 10 measured activation energies of H₂'s reaction with dangling bonds and of the H's loss, with zero-point terms, HSE06 was 0.35 eV off on average (16% of their size). That missed our marks, but beat predicting no change between like cases. The others' mean misses were: HISS 0.36 eV (17%), r²SCAN 0.39 eV (18%). At the Si and Ge of a channel, its barriers counted from H₂ in the gas were on average 0.33 eV too low (21%), and its energies to free an H atom 0.48 eV too high (18%). Some of the measured barriers count from H₂ dissolved in the oxide, which could move that first error by 0.1 eV (6%) either way. Those are all in Si, SiGe, SiC or SiO₂, and no other material's, passivant's or step's energy was checked. In 162 cases drawn at random, a wider search from another seed found a top over 0.1 eV lower in r²SCAN for 11, by up to 1.05 eV (65% of its barrier). In 124 cases, VASP's r²SCAN barrier on the same structures differed by 0.01 eV on average (0.9%).", "conventions": "The reaction energy is the end's less the start's. Each is this route's own local minimum, with the reactants or the products side by side, and their lowest form can lie well under it. Atoms keep their numbers in the clean stack, but for added ones and the site's own H, which follow those, and z runs across the layers. Each near atom is given in one periodic image, so a bond may cross the cell's edge. An IAO charge is an atom's charge in our DFT code's intrinsic atomic orbitals.", "bonds_in_HSE06": {"broken": ["Si5–Si8"], "formed": ["Si5–H235"]}, "barrier_eV": {"HSE06": 1.67, "HISS": 1.83, "r²SCAN": 1.58, "RPBE": 1.52}, "reverse_barrier_eV": {"HSE06": 0.16, "HISS": 0.21, "r²SCAN": 0.13, "RPBE": 0.12}, "reaction_energy_eV": {"HSE06": 1.52, "HISS": 1.62, "r²SCAN": 1.45, "RPBE": 1.4}, "agreement_of_the_functionals": {"spread_of_the_barrier": "0.31 eV, or 19% of HSE06's barrier", "all_give_the_reaction_energy_one_sign": true}, "paths": {"HSE06": {"distance_along_it_angstrom": [0.0, 0.51, 0.9, 1.46, 1.91, 2.42, 2.98], "uncorrected_energy_eV": [0.0, 0.1, 0.41, 1.38, 1.67, 1.58, 1.52], "lengths_angstrom": {"Si5–Si8": [2.41, 2.38, 2.39, 2.72, 3.01, 3.23, 3.23], "Si5–H235": [3.22, 2.93, 2.56, 2.11, 1.85, 1.65, 1.6]}}, "r²SCAN": {"distance_along_it_angstrom": [0.0, 0.52, 0.91, 1.4, 1.9, 2.41, 2.87], "uncorrected_energy_eV": [0.0, 0.11, 0.42, 1.25, 1.58, 1.49, 1.45], "lengths_angstrom": {"Si5–Si8": [2.42, 2.39, 2.41, 2.71, 3.04, 3.24, 3.26], "Si5–H235": [3.22, 2.92, 2.56, 2.17, 1.87, 1.67, 1.62]}}}, "hydrogen's_vibrations_in_r²SCAN": {"moving_atoms_with_all_others_held": ["H235"], "harmonic_modes_per_cm": {"start": [572, 618, 2148], "top": ["277i", 610, 1926], "end": [447, 613, 1819]}, "zero_point_energy_to_add_eV": {"barrier": {"H": -0.05, "D": -0.035}, "reverse_barrier": {"H": -0.021, "D": -0.015}, "reaction_energy": {"H": -0.028, "D": -0.02}}}, "rates": {"about": "Estimates as (kT/h) exp(−barrier/kT), with any zero-point term above, and with no entropy or tunnelling. They are for atoms that already lie as at that end, so the supply of a reactant isn't in them. A barrier under 0.15 eV has none, nor has a path with no top between its ends, or an end that is held or that lies over a dip. The isotope ratio is from the harmonic partition functions of the modes above. An error of 0.1 eV is a factor of 18 at 125 °C, and of 6 at 400 °C.", "forward at 125 °C": {"log10_per_second": {"HSE06": -7.6, "HISS": -9.6, "r²SCAN": -6.4, "RPBE": -5.7}, "spread_in_decades": 3.9, "rate_over_that_with_D_for_every_moving_H": 1.7}, "forward at 400 °C": {"log10_per_second": {"HSE06": 1.0, "HISS": -0.2, "r²SCAN": 1.7, "RPBE": 2.1}, "spread_in_decades": 2.3, "rate_over_that_with_D_for_every_moving_H": 1.5}, "reverse at 125 °C": {"log10_per_second": {"HISS": 10.5}, "rate_over_that_with_D_for_every_moving_H": 1.4}, "reverse at 400 °C": {"log10_per_second": {"HISS": 11.7}, "rate_over_that_with_D_for_every_moving_H": 1.4}}, "electrons_in_HSE06": {"gap of Si, eV": 1.13, "start": {"iao_charges": {"H235": -0.06, "Si8": 0.07, "Si5": 0.64}}, "top": {"iao_charges": {"H235": -0.06, "Si8": -0.07, "Si5": 0.76}, "localised orbitals over the valence edge of Si": [{"eV": -0.31, "spin": "both", "filling": 1.0, "largest_shares": {"Si8": 0.21, "H235": 0.05, "Si5": 0.05, "Si16": 0.05}}]}, "end": {"iao_charges": {"H235": -0.15, "Si8": -0.02, "Si5": 0.83}, "localised orbitals over the valence edge of Si": [{"eV": -0.53, "spin": "both", "filling": 1.0, "largest_shares": {"Si8": 0.18, "Si16": 0.04, "Si15": 0.04}}, {"eV": -0.37, "spin": "both", "filling": 1.0, "largest_shares": {"Si8": 0.21, "Si16": 0.06, "Si15": 0.06, "Si22": 0.03}}, {"eV": 1.82, "spin": "both", "filling": 0.0, "largest_shares": {"Si8": 0.12, "Si5": 0.06, "H235": 0.05, "Si13": 0.03}}]}}, "ends_in_HSE06": {"start": [{"atom": "H235", "bonds_angstrom": {"Si8": 1.488}}, {"atom": "Si8", "bonds_angstrom": {"H235": 1.488, "Si15": 2.34, "Si16": 2.346, "Si5": 2.411}, "bond_angles_degrees": [103.2, 108.8, 110.1, 110.3, 111.6, 112.3]}, {"atom": "Si5", "bonds_angstrom": {"O123": 1.622, "Si12": 2.38, "Si8": 2.411, "Si13": 2.449}, "bond_angles_degrees": [100.3, 101.7, 106.4, 108.4, 109.6, 129.1]}], "end": [{"atom": "H235", "bonds_angstrom": {"Si5": 1.603, "Si8": 1.678}, "bond_angles_degrees": [160.6]}, {"atom": "Si8", "bonds_angstrom": {"H235": 1.678, "Si15": 2.394, "Si16": 2.396}, "bond_angles_degrees": [84.0, 85.2, 100.8]}, {"atom": "Si5", "bonds_angstrom": {"O123": 1.597, "H235": 1.603, "Si12": 2.355, "Si13": 2.428}, "bond_angles_degrees": [91.5, 101.7, 104.0, 104.9, 113.9, 133.9]}]}, "near_atoms_in_HSE06_angstrom": {"start": {"H235": [0.88, -1.07, -0.45], "Si8": [0.45, -0.67, 0.92], "Si5": [-1.35, 0.92, 0.73], "O123": [-1.83, 0.89, -0.82], "O188": [-0.79, -0.81, -2.81], "Si16": [2.21, 0.25, 2.17], "Si15": [-0.53, -2.45, 2.07], "Si13": [-0.49, 2.8, 2.04], "Hf145": [-2.34, 0.41, -2.72], "O234": [2.16, 0.9, -2.93], "O118": [2.28, 2.99, 0.43], "Si12": [-3.13, 0.2, 2.13], "Si22": [0.88, 1.6, 3.56], "Si1": [3.38, 1.91, 0.98], "Si140": [0.11, -1.71, -3.78], "O159": [1.69, -1.68, -3.41], "Si23": [-1.85, -1.17, 3.56], "Si7": [-2.15, -3.55, 0.71], "Si6": [1.13, 4.06, 0.91], "O125": [-1.71, -3.98, -0.8], "Si211": [2.79, -0.48, -3.5], "Si4": [-4.42, -1.4, 1.0], "O137": [4.12, -0.87, -2.58], "Si31": [-0.48, 0.21, 4.89], "O210": [-4.12, 2.19, -1.78], "Si24": [0.91, -3.83, 3.36], "H120": [-4.0, 3.75, -0.06]}, "top, those over 0.1 Å from the start": {"H235": [0.0, 0.0, 0.0], "Si8": [0.87, -1.03, 0.75]}, "end, those over 0.1 Å from the start": {"H235": [-0.29, 0.15, 0.91], "Si8": [0.85, -1.04, 0.57], "Si5": [-1.55, 1.12, 0.74], "Si15": [-0.44, -2.42, 2.04]}}, "other_routes_in_r²SCAN": ["Its end relaxed to the start's bonds, or most of the way.", "Its end relaxed to the start's bonds, or most of the way."], "run_times": ["r²SCAN relaxation in our DFT code (234 atoms): 97 s on 16 vCPUs (AMD EPYC).", "r²SCAN single point with a search for lower states in our DFT code, 4 runs (234 atoms): 191 to 1,394 s each on 16 vCPUs (AMD EPYC, Intel Xeon 6975P-C, Intel Xeon Platinum 8124M).", "sketches of the reaction's routes from a model of springs: 6 s on 2 vCPUs (AMD EPYC).", "searches for saddles and their ends with a learned potential, and not DFT (234 atoms): 11 s on one shared H100.", "r²SCAN single point in our DFT code, 4 runs (234 atoms): 44 to 65 s each on 16 vCPUs (AMD EPYC).", "r²SCAN relaxation of a reaction's end in our DFT code, 7 runs (234 atoms): 64 to 343 s each on 16 vCPUs (AMD EPYC, AMD EPYC 9755, Intel Xeon, Intel Xeon Platinum 8259CL).", "search of the reaction's routes with the learned potential PET-MAD (234 atoms): 658 s on 16 vCPUs (AMD EPYC).", "r²SCAN elastic band in our DFT code (234 atoms): 880 s on 16 vCPUs (AMD EPYC).", "HSE06 relaxation in our DFT code (234 atoms): 419 s on 16 vCPUs (AMD EPYC).", "HSE06 single point with a search for lower states in our DFT code (234 atoms): 46 s on one H200.", "HSE06 relaxation of a reaction's end in our DFT code, 2 runs (234 atoms): 484 to 774 s each on 16 vCPUs (AMD EPYC 9755, Intel Xeon Platinum 8488C).", "HSE06 elastic band in our DFT code (234 atoms): 1,641 s on 32 vCPUs (AMD EPYC).", "HSE06 single point with a search for lower states in our DFT code, 3 runs (234 atoms): 1,062 to 1,674 s each on 32 vCPUs (AMD EPYC, Intel Xeon).", "HISS single point with a search for lower states in our DFT code, 3 runs (234 atoms): 1,100 to 2,347 s each on 32 vCPUs (AMD EPYC, Intel Xeon).", "HISS single point with a search for lower states in our DFT code (234 atoms): 94 s on one H100.", "RPBE single point with a search for lower states in our DFT code, 4 runs (234 atoms): 123 to 242 s each on 16 vCPUs (AMD EPYC).", "r²SCAN displacements of hydrogen in our DFT code, 3 runs (234 atoms): 241 to 483 s each on 16 vCPUs (AMD EPYC, Intel Xeon, Intel Xeon Platinum 8488C)."]}